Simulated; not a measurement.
{"formula": "NaSrCrO4", "space_group": "P2_1/m", "property": "band gap", "method": {"name": "HSE06, without phonons or spin–orbit coupling", "program": "dft", "known_error": "In our tests on 44 magnetic insulators of 3d metals, HSE06 missed the measured gap, mostly an edge of absorption, by 0.7 eV on average, and was usually too wide."}, "notes": ["HSE06's band edges were sought on its k-mesh, at points where the ground state's bands lie at or near their edges, and where its own levels pointed to a narrower gap. So a place that symmetry doesn't fix is usually taken from those bands, and is only rough.", "Coordinates of k are in the reciprocal axes of the conventional cell.", "The remaining notes are on the crystal's structure and ground state.", "r²SCAN+U can choose the wrong magnetic order, or give one to a crystal that really has none."], "caution": "The crystal's structure or ground state is in some doubt; see the notes after the results.", "values": {"band_gap_eV": 2.49, "gap_type": "direct", "valence_top_at": "near k = (0.5, 0.38, −0.5)", "conduction_bottom_at": "near k = (0.5, 0.38, −0.5)", "least_direct_gap_eV": 2.49, "sizes_of_the_largest_moments_within_atomic_spheres_μB": {"Cr": 0.76}}, "structure": {"cell": {"a": 5.645, "b": 5.76, "c": 6.739, "beta": 109.94}, "sites": [["Na", "2e", 0.1505, 0.25, 0.017], ["Sr", "2e", 0.2691, 0.25, 0.5566], ["Cr", "2e", 0.7253, 0.25, 0.1793], ["O", "2e", 0.5406, 0.25, 0.3315], ["O", "2e", 0.5912, 0.25, 0.9192], ["O", "4f", 0.0643, 0.5222, 0.7453]], "relaxed_in": "r²SCAN+U (U = 1 eV on Cr)", "starting_structure": "a calculated one from the Alexandria database"}, "ground_state": {"method": "r²SCAN+U", "program": "dft", "energy_above_hull_meV_per_atom": 26, "band_gap_eV": 0.7, "magnetic_order": "ferromagnetic", "kind_of_order_is_decided_in_this_method": false}, "notes_on_the_results": {"notes": ["Both edges belong to the majority spin.", "The remaining notes are on the crystal's structure and ground state.", "The magnetic order is undecided, since the lowest states are too close to rank with confidence.", "The gap depends on the order: in r²SCAN+U and on the same k-points, another state, with opposed spins and no net moment, has a gap that is 0.12 eV wider."]}, "run_times": {"this_property": ["HSE06 single point with band energies (14 atoms, 36 k-points, bands at 8 k-points, spin-polarised): 80 s on 16 vCPUs (Intel Xeon)."]}}